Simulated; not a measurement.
{"material": "HfB₂ on GaN(000-1)", "family": "contacts to nitride semiconductors", "design": {"semiconductor": "GaN", "face": "(000-1)", "contact": "HfB2"}, "name": "HfB₂ on GaN(000-1)", "semiconductor": "GaN", "semiconductor_face": "(000-1)", "contact": "HfB2", "contact_structure": "AlB₂ type", "contact_space_group": "P6/mmm", "spin": "none, so any magnetic order is left out", "terminating_element": null, "segregated_element": null, "method": "Periodic cells of alternating semiconductor and contact, each with two interfaces and its own orientation of the contact, which takes the strain. The learned potential PET-MAD chose each cell's endings and arrangement. Our DFT code then relaxed all but the semiconductor's middle in r²SCAN (PAW, 480 eV). A barrier joins r²SCAN's Fermi level to the bulk's HSE06 band edges through the electrostatic potential in that middle, with spin–orbit coupling in the valence edge. It is the named face's, and the interface energy is the mean of that face's and the opposite one's. The interface energy is against the bulk semiconductor and the strained contact, whose strain energy is the learned potential's, at the chemical potentials given, which are in the middle of any range that is left free, and against the pure element for any added atoms. That with no reservoir has each cell at the potentials that favour it least, of those that the two crystals allow. A relaxation has settled once its forces are under 0.12 eV/Å and the next step promises under 0.03 eV, or once they are under 0.35 eV/Å and two steps have gained under 0.03 eV.", "check_against_measurements": {"summary": "This method failed its comparison with measurements on such contacts. Against published electron barriers of 13 contacts on GaN and AlN, it was 1.16 eV off (root mean square), though studies of n-type and p-type layers differ by more than that among themselves. Within one study, the difference between two contacts was 1.00 eV off, which is worse than the 0.42 eV of predicting none. AlGaN₂, BN, most compounds and interface energies are unchecked. That comparison came before the search was made to favour stoichiometric faces, and a rerun of most of its cases was still worse than predicting none. The calculated gaps of GaN and AlN are 3.15 and 5.61 eV, against a measured 3.43 (Liu et al., MRS Proceedings) and 6.02 (Physical Review B 82, 075208, 2010). So these values are this method's, and aren't known to be a real contact's.", "properties": {}}, "notes": ["with one cell, the barrier is that of the arrangement found, and another search could give a different one", "on this polar face the barrier is rough, as the potential's slope in the semiconductor's middle is followed in a straight line to the face", "every interface is clean and at 0 K; the search lets the outer 3 to 4 Å of each crystal mix, which for a reactive metal can take up most or all of the contact, as that may be only 11 Å thick", "the search is short and can miss the lowest arrangement, and the barriers have no image lowering or band bending", "the k-mesh is shifted to leave out the zone's centre, so states at a band's very edge aren't sampled; a negative barrier means that the Fermi level lies in the band, and its size is rough", "VASP supplied the band edges' small steps from the k-mesh to the true extrema, and the spin–orbit shift", "in choosing the cells, any more or less N than a stoichiometric face has was priced at whichever end of the semiconductor's range of chemical potentials favours it least", "the search could add or remove outer atoms, so the element that meets the contact needn't be the one that usually ends this face"], "caution": "Some of these results are doubtful; see the notes after them.", "electron_barrier_eV": 2.69, "hole_barrier_eV": 0.47, "hse06_band_gap_eV": 3.15, "interface_energy_J_per_m2": 0.11, "interface_energy_with_no_reservoir_J_per_m2": 2.36, "values_are": "means over the cells", "cells_without_a_result": 0, "barrier_standard_error_eV": 0.27, "barrier_standard_error_is": "from the 0.27 eV by which such a contact's cells usually scatter", "chemical_potentials_against_the_elements_eV": {"Ga": -0.65, "N": -0.65, "Hf": -1.6, "B": -0.8}, "cells": [{"contact_face": "(0001)", "contact_strains_percent": [1.7, 1.7], "area_angstrom2": 26.4, "formula": "B24Ga23Hf15N27", "electron_barrier_eV": 2.69, "hole_barrier_eV": 0.47, "interface_energy_J_per_m2": 0.11, "rough_electron_barrier_at_the_opposite_face_eV": 1.14, "k_mesh": [6, 6, 1], "largest_force_eV_per_angstrom": 0.062, "relaxation_settled": true, "thickest_mixed_layer_angstrom": 0.0, "contact_atoms": 39, "contact_atoms_over_3.6_angstrom_from_the_semiconductors": 22, "structure_from_the_learned_potential": {"lattice_angstrom": [[4.783, 2.761, 0.0], [-4.783, 2.761, 0.0], [0.006, 1.855, 37.312]], "species": ["B", "B", "B", "B", "B", "B", "Hf", "Hf", "Hf", "N", "N", "N", "Ga", "Ga", "Ga", "N", "N", "N", "Ga", "Ga", "Ga", "N", "N", "N", "Ga", "Ga", "Ga", "N", "N", "N", "Ga", "Ga", "Ga", "N", "N", "N", "Ga", "Ga", "Ga", "N", "N", "N", "Ga", "Ga", "Ga", "N", "N", "N", "Ga", "Ga", "Ga", "N", "N", "N", "Ga", "Ga", "N", "N", "N", "Hf", "Hf", "Hf", "B", "B", "B", "B", "B", "B", "Hf", "Hf", "Hf", "B", "B", "B", "B", "B", "B", "Hf", "Hf", "Hf", "B", "B", "B", "B", "B", "B", "Hf", "Hf", "Hf"], "cartesian_positions_angstrom": [[-3.189, 3.676, -12.965], [3.188, 3.676, -12.965], [-0.001, 3.676, -12.965], [1.593, 4.596, -12.908], [-0.001, 1.835, -12.908], [-1.595, 4.596, -12.908], [-1.595, 2.759, -11.094], [1.594, 2.759, -11.094], [-0.0, 5.52, -11.094], [0.0, 3.676, -10.035], [3.188, 3.676, -10.035], [-3.188, 3.676, -10.035], [3.189, 3.678, -8.086], [1.595, 0.916, -8.086], [0.001, 3.678, -8.086], [1.594, 2.757, -7.466], [4.783, 2.757, -7.466], [-1.594, 2.757, -7.466], [-1.593, 2.76, -5.502], [0.001, -0.001, -5.502], [1.595, 2.76, -5.502], [-3.188, 3.68, -4.878], [3.189, 3.68, -4.878], [0.0, 3.68, -4.878], [-3.188, 3.682, -2.917], [3.188, 3.682, -2.917], [0.0, 3.682, -2.917], [-1.594, 2.761, -2.277], [0.0, 0.0, -2.277], [1.594, 2.761, -2.277], [-1.594, 2.761, -0.32], [0.0, 0.0, -0.32], [1.594, 2.761, -0.32], [-3.188, 3.682, 0.32], [3.188, 3.682, 0.32], [0.0, 3.682, 0.32], [-3.188, 3.682, 2.277], [3.188, 3.682, 2.277], [0.0, 3.682, 2.277], [-1.594, 2.761, 2.917], [0.0, 0.0, 2.917], [1.594, 2.761, 2.917], [-1.594, 2.764, 4.868], [0.001, 0.003, 4.868], [1.595, 2.764, 4.888], [-3.188, 3.669, 5.504], [3.202, 3.692, 5.504], [-0.014, 3.692, 5.503], [0.055, 3.654, 7.459], [1.594, 0.986, 7.461], [3.134, 3.654, 7.462], [1.593, 2.764, 8.035], [4.782, 2.765, 8.102], [-1.594, 2.765, 8.103], [0.004, 0.007, 9.961], [-1.591, 2.767, 9.961], [-1.452, 1.005, 10.972], [-3.186, 3.526, 10.971], [-0.137, 3.767, 10.974], [3.143, 1.87, 12.296], [1.594, 4.555, 12.298], [0.045, 1.871, 12.3], [-1.593, 2.765, 13.965], [4.784, 2.764, 13.965], [1.596, 2.765, 13.993], [-3.188, 3.677, 14.037], [-0.007, 3.69, 14.038], [-1.587, 0.928, 14.037], [1.595, 4.61, 15.744], [3.191, 1.845, 15.744], [-0.001, 1.845, 15.744], [1.597, 2.767, 17.462], [-1.592, 2.767, 17.463], [4.785, 2.766, 17.463], [0.002, 3.686, 17.466], [1.596, 0.925, 17.466], [3.19, 3.686, 17.466], [1.596, 4.608, 19.19], [3.191, 1.847, 19.19], [0.002, 1.847, 19.19], [1.598, 2.768, 20.909], [-1.59, 2.768, 20.909], [4.786, 2.768, 20.909], [0.003, 3.688, 20.917], [1.598, 0.926, 20.917], [3.192, 3.688, 20.917], [1.598, 4.61, 22.632], [3.192, 1.849, 22.632], [0.004, 1.849, 22.632]]}, "structure_relaxed_in_r2scan": {"lattice_angstrom": [[4.783, 2.761, 0.0], [-4.783, 2.761, 0.0], [0.003, 1.855, 37.324]], "species": ["B", "B", "B", "B", "B", "B", "Hf", "Hf", "Hf", "N", "N", "N", "Ga", "Ga", "Ga", "N", "N", "N", "Ga", "Ga", "Ga", "N", "N", "N", "Ga", "Ga", "Ga", "N", "N", "N", "Ga", "Ga", "Ga", "N", "N", "N", "Ga", "Ga", "Ga", "N", "N", "N", "Ga", "Ga", "Ga", "N", "N", "N", "Ga", "Ga", "Ga", "N", "N", "N", "Ga", "Ga", "N", "N", "N", "Hf", "Hf", "Hf", "B", "B", "B", "B", "B", "B", "Hf", "Hf", "Hf", "B", "B", "B", "B", "B", "B", "Hf", "Hf", "Hf", "B", "B", "B", "B", "B", "B", "Hf", "Hf", "Hf"], "cartesian_positions_angstrom": [[-3.189, 3.678, -12.976], [3.188, 3.678, -12.976], [-0.0, 3.678, -12.976], [1.594, 4.6, -12.901], [-0.0, 1.838, -12.9], [-1.595, 4.599, -12.901], [-1.595, 2.761, -11.1], [1.594, 2.761, -11.101], [-0.001, 5.522, -11.1], [-0.0, 3.679, -10.037], [3.188, 3.679, -10.037], [-3.189, 3.679, -10.037], [3.188, 3.681, -8.093], [1.594, 0.919, -8.093], [-0.0, 3.68, -8.093], [1.594, 2.76, -7.464], [4.783, 2.76, -7.464], [-1.594, 2.76, -7.464], [-1.594, 2.761, -5.504], [0.0, -0.0, -5.504], [1.594, 2.761, -5.504], [-3.188, 3.681, -4.877], [3.189, 3.681, -4.877], [0.0, 3.681, -4.877], [-3.188, 3.682, -2.917], [3.188, 3.682, -2.917], [0.0, 3.682, -2.917], [-1.594, 2.761, -2.277], [0.0, 0.0, -2.277], [1.594, 2.761, -2.277], [-1.594, 2.761, -0.32], [0.0, 0.0, -0.32], [1.594, 2.761, -0.32], [-3.188, 3.682, 0.32], [3.188, 3.682, 0.32], [0.0, 3.682, 0.32], [-3.188, 3.682, 2.277], [3.188, 3.682, 2.277], [0.0, 3.682, 2.277], [-1.594, 2.761, 2.917], [0.0, 0.0, 2.917], [1.594, 2.761, 2.917], [-1.595, 2.761, 4.871], [0.0, -0.0, 4.871], [1.594, 2.762, 4.888], [-3.188, 3.668, 5.498], [3.201, 3.688, 5.498], [-0.012, 3.688, 5.498], [0.054, 3.649, 7.461], [1.594, 0.984, 7.461], [3.134, 3.648, 7.461], [1.594, 2.761, 8.047], [4.783, 2.759, 8.094], [-1.595, 2.759, 8.094], [0.002, -0.003, 9.96], [-1.593, 2.759, 9.96], [-1.448, 0.997, 10.961], [-3.187, 3.516, 10.959], [-0.143, 3.758, 10.961], [3.154, 1.872, 12.296], [1.597, 4.567, 12.3], [0.039, 1.871, 12.296], [-1.592, 2.767, 13.964], [4.785, 2.767, 13.964], [1.596, 2.767, 13.98], [-3.186, 3.684, 14.053], [-0.002, 3.691, 14.055], [-1.588, 0.93, 14.055], [1.597, 4.61, 15.747], [3.191, 1.849, 15.748], [0.003, 1.849, 15.748], [1.597, 2.769, 17.464], [-1.592, 2.769, 17.46], [4.785, 2.769, 17.46], [0.002, 3.691, 17.489], [1.597, 0.928, 17.489], [3.192, 3.691, 17.489], [1.597, 4.612, 19.204], [3.191, 1.85, 19.204], [0.003, 1.85, 19.204], [1.597, 2.77, 20.911], [-1.592, 2.77, 20.91], [4.785, 2.77, 20.91], [0.003, 3.692, 20.933], [1.597, 0.931, 20.933], [3.191, 3.692, 20.933], [1.597, 4.612, 22.645], [3.19, 1.85, 22.644], [0.003, 1.85, 22.644]]}}], "notes_on_the_results": {"notes": ["in cell 1 the two interfaces together hold much more N than the semiconductor's formula gives, as the search could add and remove atoms; a real contact with less N to draw on could have another barrier", "at hole barriers under 0.55 eV the Fermi level is inside r²SCAN's own valence band, whose holes may hold the barrier up", "the search could add or remove atoms at the chemical potentials given, as if from a reservoir, and the interface energy includes what that gained; had the two crystals been their only source, with pure elements left over, the same cells would give 2.36 J/m², or less if those elements reacted in turn"]}, "run_times": ["structure search with the learned potential PET-MAD, 2 runs (89 to 209 atoms): 326 to 704 s each on 16 vCPUs (Intel Xeon).", "r²SCAN relaxation in our DFT code (89 atoms): 103 s on 16 vCPUs (AMD EPYC).", "r²SCAN single point in our DFT code (89 atoms): 259 s on 16 vCPUs (AMD EPYC)."]}